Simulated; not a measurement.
{"step": "CH3CH2CH2CH3* → CH3CH2CH2CH2* + H*", "face": "Al₃Sc(111)", "about": "Part of a network of reactions for the thermal atomic layer deposition of Al3Sc on itself. The slab was cut from the crystal at rev-vdW-DF2's lattice (a = 4.094 Å), and is 7.3 Å thick, with its lowest 50% of atoms held and Al and Sc outermost. In rev-vdW-DF2 it had the lowest surface energy of 9 endings of 5 low-index faces that aren't polar, each in its smallest cell, at chemical potentials midway between those of the film's equilibria with its two neighbouring solids. In rev-vdW-DF2's tests of this slab with Cl, CO and an adatom, a finer k-mesh than the energies' moved an energy of adsorption by up to 0.03 eV (2.3%), a wider cell (where the site was the same) by 0.04 eV (2.8%), and more held layers by 0.11 eV (7.6%), where the percentages are of those energies' mean size.", "method": "Plane-wave PAW DFT in our DFT code. rev-vdW-DF2 made the structures and vibrations, from starts that learned potentials proposed, and r²SCAN+rVV10, optB88-vdW and RPBE are single points on those structures. optB88-vdW is close kin to rev-vdW-DF2, so their agreement shows little, and RPBE has no dispersion, so it binds large fragments too weakly. A star marks what is adsorbed. Each fragment is alone in its cell on a clean face, where a film that grows is crowded and rough. Energies are electronic, with no zero-point energy unless they say so. The slab is Al48Sc16, with its lowest 32 atoms held, in a cell of 1.16 nm² by 27.5 Å, with a dipole correction. Its k-mesh is 2×2 shifted for structures and 3×3 shifted for energies, which are extrapolated from a Gaussian smearing of 0.2 eV. Each energy had a search for lower electronic states. rev-vdW-DF2's also tested for a magnet, and the other methods have spin only where it found one. Wavenumbers are with the slab held still, so by the reduced mass the stretch of a bond to one of its atoms is too low, by up to about half where that atom is much the lighter. Reactants and products are each at their lowest found, and apart, from runs that aren't among those timed here. Free molecules and solids were relaxed in rev-vdW-DF2 too, in cells and meshes of their own, and each method has one cutoff for them and the slab. Atoms count as bonded within 1.22 times the sum of their covalent radii plus 0.1 Å, and hollows of different stacking aren't told apart.", "search": "The learned potential PET-MAD began 18 scans and 40 guesses with the bonds half made, and refined the lowest, which it also tried at 24 other places. Another learned potential climbed from 32 copies of the lowest tops. DFT tried 4 of the lowest paths, and a lower one may exist. Moves between sites and conformers are taken to be faster than the step. One calculator jumped between all these structures, which is the likely cause of any warning on its trajectory's energy.", "known_errors": ["Against 15 barriers of small molecules on Ru, Rh, Ir and NiAl, derived from measurements (three are those of functionals that match molecular beams, one of them RPBE), the mean absolute error was 0.41 eV (46% of the mean size) in rev-vdW-DF2, 0.50 (55%) in r²SCAN+rVV10, 0.35 (39%) in optB88-vdW and 0.16 (18%) in RPBE. On average rev-vdW-DF2 put the 7 from the gas 0.56 eV (77%) too low, the 5 splittings on the surface 0.29 eV (31%) too low and the 3 recombinations 0.28 eV (22%) too high. In rev-vdW-DF2, 29 differences between them of over 0.2 eV (0.87 on average) were 58% off, and 86% had the right sign. So rev-vdW-DF2 missed our pass mark (0.2 eV and 25%, with differences under 50% off and 85% right in sign). RPBE met it. Trends between faces are barely tested. No measured case had a halogen, a precursor or a large ligand, or was on Mo or a silicide.", "A random 162 steps were searched again on PET-MAD alone, about three times as hard and from another seed. In rev-vdW-DF2 its top was over 0.1 eV lower (about 14% of a typical barrier) in 24, and that much higher in 11. Only 10 of the lower ones were converged saddles that lead to the products, and those were at most 0.5 eV lower.", "As a test of the program alone, VASP made r²SCAN+rVV10 single points on the same structures for 1099 steps of smaller fragments without spin. Its barriers differed from our DFT code's by a mean 0.004 eV (0.6% of their mean size), and by at most 0.03."], "outcome": "The top is a saddle that was converged on DFT's forces, with a negative curvature along its mode. DFT relaxations from its two sides gave the structures before and after it. Those could stop at 0.05 eV/Å, so either may be a shelf and no true minimum.", "top_above_the_reactants_eV": {"rev-vdW-DF2": 1.27, "r²SCAN+rVV10": 1.32, "optB88-vdW": 1.34, "RPBE": 1.56, "range": "0.29 eV, 21% of their mean size (0.07 eV without RPBE)"}, "top_above_the_free_molecule_eV": {"rev-vdW-DF2": 0.84, "r²SCAN+rVV10": 0.9, "optB88-vdW": 0.84, "RPBE": 1.76, "range": "0.92 eV, 85% of their mean size (0.06 eV without RPBE)", "signs": "agree"}, "reaction_energy_eV": {"rev-vdW-DF2": 0.06, "r²SCAN+rVV10": -0.02, "optB88-vdW": 0.1, "RPBE": 0.36, "range": "0.38 eV, 281% of their mean size (0.12 eV without RPBE)", "signs": "too near zero to tell"}, "rates": {"about": "By transition-state theory, at kT/h over the highest in free energy of the top and the two sides, with no tunnelling, diffusion or count of equivalent paths. Where two fragments meet, a constant is per site, and is to be multiplied by both coverages. The adsorbate's atoms vibrate harmonically on a rigid slab, with imaginary modes and those under 50 cm⁻¹ raised to that, which understates the entropy of what is loosely bound.", "°C": [200, 300, 400], "forward": {"rev-vdW-DF2_zero_point_change_to_the_top_eV": -0.2, "rev-vdW-DF2_prefactor_over_the_top_at_300_°C_per_s": "8.4e+11", "log10_rate_constant_per_s": {"rev-vdW-DF2": [0.4, 2.5, 3.9], "r²SCAN+rVV10": [-0.1, 2.0, 3.5], "optB88-vdW": [-0.3, 1.9, 3.4], "RPBE": [-2.6, 0.0, 1.8], "range": [3.0, 2.5, 2.1], "range_without_RPBE": [0.7, 0.6, 0.5]}}, "backward": {"rev-vdW-DF2_zero_point_change_to_the_top_eV": -0.05, "rev-vdW-DF2_prefactor_over_the_top_at_300_°C_per_s": "2.1e+13", "log10_rate_constant_per_s": {"rev-vdW-DF2": [1.0, 3.2, 4.8], "r²SCAN+rVV10": [-0.5, 2.0, 3.7], "optB88-vdW": [0.7, 2.9, 4.5], "RPBE": [1.0, 3.2, 4.8], "range": [1.5, 1.2, 1.1], "range_without_RPBE": [1.5, 1.2, 1.1]}}, "from_the_gas": {"about": "Of an ideal gas that is trapped at every collision, and then either leaves or takes this step, on 15 sites a nm².", "collisions_per_site_and_s_at_10_Pa": [11000.0, 9600.0, 8900.0], "log10_chance_per_collision": {"rev-vdW-DF2": [-11.1, -9.7, -8.7], "r²SCAN+rVV10": [-11.7, -10.2, -9.1], "optB88-vdW": [-11.1, -9.7, -8.7], "RPBE": [-20.9, -17.8, -15.5], "range": [9.8, 8.1, 6.8], "range_without_RPBE": [0.6, 0.5, 0.4]}}}, "in_rev-vdW-DF2": {"apart": {"CH3CH2CH2CH3*": "no bond to the slab", "CH3CH2CH2CH2*": "C to 1 Al and 1 Sc; C to 1 Sc; H to 1 Sc (×2)", "H*": "H to 2 Al and 1 Sc"}, "along_the_path": {"before": {"eV_against_the_top_on_the_structures_mesh": -1.28, "parting_C11–H13_Å": 1.12, "bonded": "no bond to the slab"}, "top": {"eV_against_the_top_on_the_structures_mesh": 0.0, "parting_C11–H13_Å": 1.63, "bonded": "C to 1 Sc (×2); H to 1 Sc; H to 1 Al and 1 Sc"}, "after": {"eV_against_the_top_on_the_structures_mesh": -1.12, "parting_C11–H13_Å": 2.88, "bonded": "C to 1 Sc; H to 1 Sc; C to 1 Al and 1 Sc; H to 2 Al and 1 Sc"}}, "at_the_top": {"bonds_to_the_slab_Å": {"C8–Sc(s)": [2.72], "H9–Sc(s)": [2.14], "C11–Sc(s)": [2.54], "H13–Al(s)": [1.91], "H13–Sc(s)": [1.97]}, "own_bonds_Å": {"C1–C5": 1.53, "C5–C8": 1.53, "C8–H9": 1.15, "C8–C11": 1.5}, "bader_charge_e": -0.87, "bader_charges_e": {"C1": 0.02, "C5": 0.06, "C8": -0.01, "C11": -0.27}, "work_function_eV": {"clean": 4.43, "with_it": 3.98}, "d_band_centre_of_the_bonded_atoms_when_clean_eV": 1.95, "largest_move_of_a_slab_atom_Å": 0.19, "wavenumbers_cm-1": "1042i 36 51 84 103 137 184 236 252 327 433 496 687 773 818 856 961 987 1023 1045 1087 1136 1232 1268 1288 1316 1342 1365 1428 1430 1444 1448 1458 2410 2913 2929 2941 2955 2972 2991 3010 3022", "structure_Å": "C1 0.00 0.00 4.02; H2 -0.53 -0.83 4.50; H3 0.50 -0.40 3.12; H4 0.78 0.35 4.71; C5 -0.96 1.13 3.64; H6 -0.41 1.95 3.16; H7 -1.43 1.55 4.55; C8 -2.07 0.67 2.70; H9 -1.49 0.15 1.85; H10 -2.65 -0.17 3.13; C11 -2.98 1.77 2.23; H12 -2.79 2.73 2.72; H13 -2.12 2.45 1.03; H14 -4.05 1.55 2.31; Sc(s) -2.31 0.79 -0.01; Al(s) -0.78 3.26 -0.05"}}, "notes": ["In RPBE the reactant lies above the free molecule at this structure, so that method's rates here mean little.", "No barrier was sought between the gas and its adsorbed state."], "run_times": ["a search for a fragment's poses with the learned potential PET-MAD (78 atoms): 684 s on 16 vCPUs (AMD EPYC).", "a search for a step's saddles with the learned potential PET-MAD (78 atoms): 1,465 s on 16 vCPUs (AMD EPYC).", "rev-vdW-DF2 search for a saddle and its ends in our DFT code, with the learned potential PET-MAD choosing the steps, 2 runs (78 atoms): 563 to 969 s each on 16 vCPUs (AMD EPYC).", "rev-vdW-DF2 relaxation of a slab in our DFT code (64 atoms): 17 s on 16 vCPUs (AMD EPYC).", "rev-vdW-DF2 single point on a slab in our DFT code, with a search for lower electronic states, 3 runs (64 to 78 atoms): 16 to 212 s each on 16 vCPUs (AMD EPYC).", "r²SCAN+rVV10 single point on a slab in our DFT code, with a search for lower electronic states, 2 runs (64 to 78 atoms): 87 to 90 s each on 16 vCPUs (AMD EPYC).", "optB88-vdW single point on a slab in our DFT code, with a search for lower electronic states, 2 runs (64 to 78 atoms): 23 to 38 s each on 16 vCPUs (AMD EPYC).", "RPBE single point on a slab in our DFT code, with a search for lower electronic states, 2 runs (64 to 78 atoms): 19 to 35 s each on 16 vCPUs (AMD EPYC).", "searches for saddles and their ends with a learned potential, and not DFT (78 atoms): 27 s on one shared H100.", "rev-vdW-DF2 force constants of an adsorbate by finite differences in our DFT code, 3 runs (78 atoms): 342 to 529 s each on 16 vCPUs (AMD EPYC)."]}